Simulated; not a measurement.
{"formula": "CsBrF", "space_group": "I4/mmm", "property": "band gap under pressure", "method": {"name": "r²SCAN+rVV10, from cells of slightly less and more volume with the shape and atoms relaxed, at 0 K", "program": "dft", "known_error": "In our tests of r²SCAN on nine mostly stiff crystals without moments, the gap's dE/d ln V was on average 1.0 eV from the measured one and its dE/dP 7 meV per GPa, though a soft crystal's error per GPa can be many times that."}, "notes": ["The remaining notes are on the crystal's structure and ground state.", "The gap of a halide in r²SCAN+rVV10 is typically 25 to 35% too narrow, by our tests."], "caution": "Some of these results are doubtful; see the notes after them.", "structure": {"cell": {"a": 4.238, "c": 19.89}, "sites": [["Cs", "4e", 0, 0, 0.1697], ["Br", "4e", 0, 0, 0.44], ["F", "4e", 0, 0, 0.3158]], "relaxed_in": "r²SCAN+rVV10", "starting_structure": "a calculated one from the Materials Project"}, "values": {"gap_slope_with_pressure_meV_per_GPa": 21.6, "gap_slope_with_log_volume_eV": -0.49, "least_direct_gap_slope_with_log_volume_eV": -0.67, "hydrostatic_bulk_modulus_GPa": 22.5}, "ground_state": {"method": "r²SCAN+rVV10", "program": "dft", "energy_above_hull_meV_per_atom": 0, "band_gap_eV": 2.86, "magnetic_order": "none"}, "notes_on_the_results": {"notes": ["With 2% less and more volume (steps of 0.02 in ln V), and the shape and atoms relaxed, the pressure changes by +0.48 and −0.42 GPa, which is a bulk modulus of 22.5 GPa. Each 1% of volume changes a by 0.41% and c by 0.18%.", "The r²SCAN+rVV10 gap changes by +10 meV when squeezed and by −10 meV when stretched, so dE/d ln V is −0.49 eV and dE/dP is 21.6 meV per GPa.", "The least direct gap changes by +14 meV when squeezed and by −13 meV when stretched, so its dE/d ln V is −0.67 eV and its dE/dP is 30.0 meV per GPa.", "A slope of under 1 eV in the volume is within the method's error, so even its sign is unsure."]}, "run_times": {"this_property": ["r²SCAN+rVV10 relaxation in a fixed cell, 7 runs (6 atoms, 243 k-points): from 8 s (2 steps) to 15 s (3 steps) on 4 vCPUs (AMD EPYC), summing to 84 s.", "r²SCAN+rVV10 single point with band energies, 3 runs (6 atoms, 64 k-points, bands at 28 k-points): 7 to 11 s each on 4 vCPUs (AMD EPYC), summing to 26 s.", "Together these used 7.3 vCPU-minutes."]}}